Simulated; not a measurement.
{"formula": "K3NaRe2O9", "space_group": "P6_3/mmc", "property": "elastic stiffness", "method": {"name": "r²SCAN, from the stresses under small strains with the atoms relaxed, at 0 K", "program": "dft", "known_error": "In our tests of r²SCAN on semiconductors and insulators without moments, the bulk modulus was typically 6% from the measured one (167 crystals), and the shear modulus 4%, mostly too high (57)."}, "notes": ["The values leave out spin–orbit coupling.", "The remaining notes are on the crystal's structure and ground state.", "The gap in r²SCAN is typically 20 to 30% too narrow, by our tests."], "caution": "Some of these results are doubtful; see the notes after them.", "structure": {"cell": {"a": 5.997, "c": 14.309}, "sites": [["K", "2b", 0, 0, 0.25], ["K", "4f", "1/3", "2/3", 0.1155], ["Na", "2a", 0, 0, 0], ["Re", "4f", "1/3", "2/3", 0.6488], ["O", "6h", 0.5298, 0.0596, 0.25], ["O", "12k", 0.1819, 0.3638, 0.5935]], "relaxed_in": "r²SCAN", "starting_structure": "a calculated one from the Materials Project"}, "values": {"bulk_modulus_GPa": null, "shear_modulus_GPa": null, "young_modulus_GPa": null, "poisson_ratio": null, "elastically_stable": null, "elastic_constants_GPa": null, "density_g_per_cm3": 4.89}, "ground_state": {"method": "r²SCAN", "program": "dft", "energy_above_hull_meV_per_atom": 0, "magnetic_order": "none"}, "notes_on_the_results": {"notes": ["A strain of about 1% moves atoms by up to 0.32 Å, and that cell ends about 6 meV per atom below the relaxed crystal. So the crystal is unstable, or only a small barrier keeps it from a lower structure, and there are no reliable elastic constants. Atoms of the site O2, counting that element's sites in the structure's order, move furthest, one of them roughly along [01−1], under the strain ε₁ = +0.3%, ε₂ = +0.7%, ε₄ = +0.8%, ε₅ = −1.3%, ε₆ = +0.9% (x along a and y in the plane of a and b).", "A linear fit to the stresses all the same gives, in GPa, C₁₁ = 82.0, C₁₂ = 30.5, C₁₃ = 27.2, C₃₃ = 78.2, C₄₄ = −25.3 (atoms relaxed under strains of about 1%, x along a and y in the plane of a and b). By those the crystal would be mechanically unstable, but such a fit can't show that it is. These numbers may be far off, and don't count as results.", "That fit includes the lower structure's stress, so its numbers aren't this crystal's."]}, "run_times": {"this_property": ["r²SCAN relaxation in a fixed cell for the elastic constants, 4 runs (30 atoms, 50 k-points): from 18 s (6 steps) to 59 s (11 steps) on 16 vCPUs (AMD EPYC), summing to 2.4 min."]}}